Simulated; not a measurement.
{"formula": "AmSI", "space_group": "R-3m", "property": "band gap", "method": {"name": "HSE06, without phonons or spin–orbit coupling", "program": "our DFT code", "known_error": "We have no test on such magnets, and in our tests on four magnetic dioxides of actinides HSE06 missed the measured gap by 0.3 eV on average."}, "notes": ["The least direct gap is taken within one spin.", "With americium this gap may depend on the code: in our one test, of its diiodide, VASP's was 0.4 eV narrower than our DFT code's.", "HSE06 with spin–orbit coupling isn't set up here for magnets.", "Spin–orbit coupling, which is left out, splits a partly filled f shell, and may change this gap markedly.", "Coordinates of k are in the reciprocal axes of the conventional cell.", "The remaining notes are on the crystal's structure and ground state.", "Nearly all the compounds of Am from which the hull is built are copies of like elements' compounds, so a missing competing phase is likelier than usual.", "A partly filled 5f shell has several states in r²SCAN, and a calculation can end in one that is up to 0.1 eV per atom above the lowest, with another gap and another ranking of the magnetic orders. In our tests against measurement, r²SCAN bound trivalent americium too weakly, by about 0.8 eV for each Am atom, and tetravalent by 0.4. So it can make americium divalent where it really isn't.", "The ground state's moments on americium are the spins alone, without the orbital moments that spin–orbit coupling brings. In trivalent americium, the usual kind, the orbital moment cancels the spin, so americium may really have no moment.", "r²SCAN puts the filled 5f levels of americium too high and the empty ones too low, so the real gap may be much wider than r²SCAN's.", "The ground state's two gaps alone don't show whether spin–orbit coupling has inverted the bands.", "r²SCAN+rVV10 can choose the wrong magnetic order, or give one to a crystal that really has none."], "caution": "The crystal's structure or ground state is in some doubt; see the notes after the results.", "structure": {"cell": {"a": 4.569, "c": 32.29}, "sites": [["Am", "6c", 0, 0, 0.111], ["S", "6c", 0, 0, 0.1983], ["I", "6c", 0, 0, 0.3839]], "relaxed_in": "r²SCAN+rVV10", "starting_structure": "a guess, made by putting other elements into another crystal's structure, with its cell estimated from like compounds, by learned potentials and a fit to DFT's volumes"}, "values": {"band_gap_eV": 1.58, "gap_type": "indirect", "valence_top_at": "Γ", "conduction_bottom_at": "zone-boundary point k = (0, 0.5, 1)", "least_direct_gap_eV": 1.65, "least_direct_gap_at": "Γ", "band_gap_with_spin_orbit_eV": null}, "ground_state": {"method": "r²SCAN+rVV10", "program": "our DFT code", "energy_above_hull_meV_per_atom": 8, "band_gap_eV": 0.08, "band_gap_with_spin_orbit_eV": 0.1, "magnetic_order": "ferromagnetic", "kind_of_order_is_decided_in_this_method": false}, "notes_on_the_results": {"notes": ["Both edges belong to the majority spin.", "The remaining notes are on the crystal's structure and ground state.", "The magnetic order is undecided, since the lowest states are too close to rank with confidence.", "The gap depends on the order: in r²SCAN+rVV10 and on the same k-points, another state, with opposed spins and no net moment, has a gap of 0.20 eV."]}, "run_times": {"this_property": ["Our DFT code, HSE06 single point with band energies, 2 runs (6 atoms, 49 k-points, bands at 7 k-points, spin-polarised): 2.0 to 3.9 min each on 16 vCPUs (Intel Xeon).", "Our DFT code, PBEsol+U single point, 2 runs (6 atoms, 16 k-points, spin-polarised): 7 s each on 4 vCPUs (Intel Xeon).", "Our DFT code, PBEsol+U search for the lowest filling of the orbitals (6 atoms, 16 k-points, spin-polarised, light settings): 18 s on 4 vCPUs (Intel Xeon).", "Together these used 95 vCPU-minutes."]}}